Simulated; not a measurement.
{"formula": "Mg12InGa6", "space_group": "R-3", "property": "plasma frequency and Fermi velocity", "method": {"name": "r²SCAN", "program": "The DFT code and BoltzTraP2 26.3.1", "known_error": "In our tests on 28 metals, its plasma frequencies missed the measured ones by 13% in the median and were mostly too high, most of all in the magnets Fe and FeSn, at 1.7 and 2.6 times the measured."}, "notes": ["BoltzTraP2 interpolated the bands from 6203 irreducible k-points. The sums over the Fermi surface are at 300 K, without spin–orbit coupling. The plasma frequency is Drude's, unscreened. All electrons are taken to have one mean free path λ, which isn't calculated. Correlations that make electrons heavier are left out."], "structure": {"cell": {"a": 13.203, "c": 7.549}, "sites": [["Mg", "18f", 0.0047, 0.1386, 0.6623], ["Mg", "18f", 0.0639, 0.5652, 0.6702], ["In", "3a", 0, 0, 0], ["Ga", "18f", 0.0252, 0.2745, 0.3353]], "relaxed_in": "r²SCAN", "starting_structure": "a calculated one from the Alexandria database"}, "values": {"plasma_frequency_eV": 5.21, "rms_fermi_velocity_1e5_m_per_s": 7.97, "resistivity_times_mean_free_path_1e-16_ohm_m2": 15.3, "lowest_plasma_frequency_eV": 5.15, "highest_plasma_frequency_eV": 5.33, "resistivity_times_mean_free_path_along_best_axis_1e-16_ohm_m2": 14.5, "resistivity_times_mean_free_path_along_worst_axis_1e-16_ohm_m2": 15.8}, "ground_state": {"method": "r²SCAN", "program": "dft", "energy_above_hull_meV_per_atom": 75, "magnetic_order": "none"}, "notes_on_the_results": {"notes": ["The plasma frequency is 5.15 eV in the ab plane and 5.33 along c, with a root mean square of 5.21. On their own k-mesh, these sums have 0.33 states per eV and atom at the Fermi level.", "The resistivity times λ is 15.8 × 10⁻¹⁶ Ω m² in the ab plane and 14.5 along c, with a harmonic mean of 15.3."]}, "run_times": {"this_property": ["r²SCAN single point with band energies, 15 runs (19 atoms, 135 k-points): from 18 s (bands at 40 k-points) to 3.7 min (bands at 1,551 k-points) on 16 vCPUs, summing to 19 min.", "BoltzTraP2, band interpolation and Boltzmann transport, 5 runs (19 atoms): from 4 s (8 bands, 40 irreducible k-points) to 30 s (9 bands, 2,314 irreducible k-points) on 4 vCPUs (AMD EPYC), summing to 56 s.", "BoltzTraP2, band interpolation and Boltzmann transport (19 atoms, 9 bands, 6,203 irreducible k-points): 2.0 min on 32 vCPUs (AMD EPYC).", "Together these used 6.1 vCPU-hours."]}}